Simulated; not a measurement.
{"formula": "Zr5Si3", "space_group": "P6_3/mcm", "property": "sound speeds, the Debye temperature, and rough estimates of the thermal conductivity", "method": {"name": "Christoffel's equation for sound, starting from the crystal as relaxed in OFR2", "program": "VASP 6.6.1", "in_general": "The elastic constants, from strained cells in the ground state's own method, give the speeds and the Debye temperature. Cahill's model gives the conductivity of a glass, and Slack's formula a rough one for the crystal, with no scattering calculated and the anharmonicity guessed from Poisson's ratio. In our test on 51 measured crystals, with r²SCAN's elastic constants, Slack's was typically off by a factor of 2.6, either way. The ground state's own program gives the stresses. Our own scripts fit the elastic constants to them, and apply the published formulas."}, "structure": {"cell": {"a": 7.965, "c": 5.552}, "sites": [["Zr", "4d", "1/3", "2/3", 0], ["Zr", "6g", 0.2527, 0, 0.25], ["Si", "6g", 0.6107, 0, 0.25]], "relaxed_in": "OFR2", "starting_structure": "a measured one from the Crystallography Open Database"}, "values": {"longitudinal_sound_speed_of_a_polycrystal_in_km/s": null, "shear_sound_speed_of_a_polycrystal_in_km/s": null, "Debye_mean_of_the_sound_speeds_in_km/s": null, "highest_sound_speed_in_any_direction_in_km/s": null, "lowest_sound_speed_in_any_direction_in_km/s": null, "acoustic_impedance_of_a_polycrystal_in_MRayl": null, "Debye_temperature_from_the_elastic_constants_in_K": null, "least_lattice_thermal_conductivity_at_300_K_by_Cahill's_model_in_W/(m_K)": null, "lattice_thermal_conductivity_at_300_K_by_Slack's_formula_in_W/(m_K)": null}, "notes_on_the_results": {"notes": ["Sound, from the elastic constants by VASP's OFR2: not settled, since a strained cell's calculation failed."]}, "run_times": {"this_calculation": ["The learned potential PET-OMat, finite-difference Hessian to precondition DFT's relaxation, 3 runs (16 atoms): 11 to 13 s each on 4 vCPUs (Intel Xeon), summing to 36 s.", "VASP, OFR2 relaxation in a fixed cell for the elastic constants, 2 runs (16 atoms, 704 k-points): 73 min (11 steps) and 2.3 h (8 steps) on 32 vCPUs.", "VASP, OFR2 relaxation in a fixed cell for the elastic constants, unfinished (16 atoms, 704 k-points): 10 h on 32 vCPUs (AMD EPYC).", "Together these used 432 vCPU-hours."]}}